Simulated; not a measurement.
{"series": "Core levels after adsorption of compounds of Ga on bare TiN(100)", "what_changes": "the ligands", "about": "These values are gathered from the members' own records, and the series may have further members that aren't given here. A pair of members is compared in the methods that have both. The methods disagree on it if two put it in opposite orders, each by more than any stated margin, and it's otherwise too close to tell if one is within that margin. Signs are counted likewise. A percentage is null where the mean size is within the margin. Agreement between methods doesn't show that they're right.", "quantities": [{"quantity": "Ga 2p3/2 binding energy from the Fermi level, in eV", "methods_and_checks": ["Plane-wave PAW DFT in VASP 6.6.1, as the difference of total energies with and without a core hole, corrected on a surface for the hole's periodic images. Each functional takes the same structure, which r²SCAN+rVV10 in our DFT code relaxed, mostly from a learned potential's proposal. Each element's binding energies are tied to one measured line, so the functionals' agreement on their size shows little, and it's their changes between members that test them. The runs have a frozen core, and on our test molecules r²SCAN's 2p shifts of Al, Si, P and S were on average 6 to 7% larger than all-electron PySCF's, by up to 0.6 eV, and some metals' were off by as large a share or more. A small shift whose initial- and final-state parts nearly cancel can be off by a larger one. A member with unlike atoms of an element gives the sort that its note names. Unless the quantity names an element, that atom can be of another element from one member to the next, as the one that binds comes first. Outside metals each face has its own zero, its vacuum level, so a change of binding energy between faces includes that of their potentials, and spectra wouldn't show it as it stands. Members can differ in their site and coverage, and their own records have the known errors."], "members": [{"member": "GaCl3", "note": "2p3/2 of Ga in GaCl3, bonded to Cl, and to Ti of the surface; its own record has a doubt; its sort is unchecked against measurements", "r²SCAN": 1117.35, "RPBE": 1117.21, "PBEsol": 1117.18}, {"member": "GaMe3", "note": "2p3/2 of Ga in GaMe3, bonded to 3 C, and to N of the surface; its own record has a doubt; its sort is unchecked against measurements. With a hole in every cell the work function is under 2 eV, so the species probably draws too many electrons.", "r²SCAN": 1117.47, "RPBE": 1117.32, "PBEsol": 1117.22}, {"member": "GaEt3", "note": "2p3/2 of Ga in GaEt3, bonded to 3 C, and to N of the surface; its own record has a doubt; its sort is unchecked against measurements. With a hole in every cell the work function is under 2 eV, so the species probably draws too many electrons.", "r²SCAN": 1117.34, "RPBE": 1117.2, "PBEsol": 1117.09}], "agreement": {"margin": 0.1, "all methods": {"on_each_member's_sign": {"agree": 3, "disagree": 0}, "on_each_pair's_order": {"agree": 1, "disagree": 0, "too_close_to_tell": 2}}, "RPBE against r²SCAN": {"on_each_member's_sign": {"agree": 3, "disagree": 0}, "on_each_pair's_order": {"agree": 2, "disagree": 0, "too_close_to_tell": 1}, "mean_difference": -0.143, "mean_absolute_difference_as_percent_of_the_mean_size": 0.0, "mean_absolute_difference_in_changes_between_members_as_percent_of_their_mean_size": null}, "PBEsol against r²SCAN": {"on_each_member's_sign": {"agree": 3, "disagree": 0}, "on_each_pair's_order": {"agree": 1, "disagree": 0, "too_close_to_tell": 2}, "mean_difference": -0.223, "mean_absolute_difference_as_percent_of_the_mean_size": 0.0, "mean_absolute_difference_in_changes_between_members_as_percent_of_their_mean_size": null}}}, {"quantity": "shift from the substrate's own line, of a surface atom that the species has changed, in eV", "methods_and_checks": ["Plane-wave PAW DFT in VASP 6.6.1, as the difference of total energies with and without a core hole, corrected on a surface for the hole's periodic images. Each functional takes the same structure, which r²SCAN+rVV10 in our DFT code relaxed, mostly from a learned potential's proposal. Each element's binding energies are tied to one measured line, so the functionals' agreement on their size shows little, and it's their changes between members that test them. The runs have a frozen core, and on our test molecules r²SCAN's 2p shifts of Al, Si, P and S were on average 6 to 7% larger than all-electron PySCF's, by up to 0.6 eV, and some metals' were off by as large a share or more. A small shift whose initial- and final-state parts nearly cancel can be off by a larger one. A member with unlike atoms of an element gives the sort that its note names. Unless the quantity names an element, that atom can be of another element from one member to the next, as the one that binds comes first. Outside metals each face has its own zero, its vacuum level, so a change of binding energy between faces includes that of their potentials, and spectra wouldn't show it as it stands. Members can differ in their site and coverage, and their own records have the known errors."], "members": [{"member": "GaCl3", "note": "2p3/2 of surface Ti bonded to 5 N, and to Cl of the species; its own record has a doubt; its sort is unchecked against measurements", "r²SCAN": 0.29, "RPBE": 0.24, "PBEsol": 0.23}, {"member": "GaMe3", "note": "2p3/2 of surface Ti bonded to 5 N, and to C of the species; its sort is unchecked against measurements", "r²SCAN": 0.08, "RPBE": 0.06, "PBEsol": 0.07}, {"member": "GaEt3", "note": "2p3/2 of surface Ti bonded to 5 N, and to C of the species; its sort is unchecked against measurements", "r²SCAN": 0.07, "RPBE": 0.05, "PBEsol": 0.06}], "agreement": {"margin": 0.1, "all methods": {"on_each_member's_sign": {"agree": 1, "disagree": 0, "too_close_to_tell": 2}, "on_each_pair's_order": {"agree": 2, "disagree": 0, "too_close_to_tell": 1}}, "RPBE against r²SCAN": {"on_each_member's_sign": {"agree": 1, "disagree": 0, "too_close_to_tell": 2}, "on_each_pair's_order": {"agree": 2, "disagree": 0, "too_close_to_tell": 1}, "mean_difference": -0.03, "mean_absolute_difference_as_percent_of_the_mean_size": 20.5, "mean_absolute_difference_in_changes_between_members_as_percent_of_their_mean_size": 13.6}, "PBEsol against r²SCAN": {"on_each_member's_sign": {"agree": 1, "disagree": 0, "too_close_to_tell": 2}, "on_each_pair's_order": {"agree": 2, "disagree": 0, "too_close_to_tell": 1}, "mean_difference": -0.0267, "mean_absolute_difference_as_percent_of_the_mean_size": 18.2, "mean_absolute_difference_in_changes_between_members_as_percent_of_their_mean_size": 22.7}}}, {"quantity": "shift of the named atom's line from the free molecule's, in eV", "methods_and_checks": ["Plane-wave PAW DFT in VASP 6.6.1, as the difference of total energies with and without a core hole, corrected on a surface for the hole's periodic images. Each functional takes the same structure, which r²SCAN+rVV10 in our DFT code relaxed, mostly from a learned potential's proposal. Each element's binding energies are tied to one measured line, so the functionals' agreement on their size shows little, and it's their changes between members that test them. The runs have a frozen core, and on our test molecules r²SCAN's 2p shifts of Al, Si, P and S were on average 6 to 7% larger than all-electron PySCF's, by up to 0.6 eV, and some metals' were off by as large a share or more. A small shift whose initial- and final-state parts nearly cancel can be off by a larger one. A member with unlike atoms of an element gives the sort that its note names. Unless the quantity names an element, that atom can be of another element from one member to the next, as the one that binds comes first. Outside metals each face has its own zero, its vacuum level, so a change of binding energy between faces includes that of their potentials, and spectra wouldn't show it as it stands. Members can differ in their site and coverage, and their own records have the known errors."], "members": [{"member": "GaMe3", "note": "2p3/2 of Ga in GaMe3, bonded to 3 C, and to N of the surface; counted from free GaMe3's Ga bonded to 3 C; its own record has a doubt; its sort is unchecked against measurements. With a hole in every cell the work function is under 2 eV, so the species probably draws too many electrons.", "r²SCAN": -2.98, "RPBE": -3.07, "PBEsol": -2.94}, {"member": "GaEt3", "note": "2p3/2 of Ga in GaEt3, bonded to 3 C, and to N of the surface; counted from free GaEt3's Ga bonded to 3 C; its own record has a doubt; its sort is unchecked against measurements. With a hole in every cell the work function is under 2 eV, so the species probably draws too many electrons.", "r²SCAN": -2.72, "RPBE": -2.78, "PBEsol": -2.67}], "agreement": {"margin": 0.1, "all methods": {"on_each_member's_sign": {"agree": 2, "disagree": 0}, "on_each_pair's_order": {"agree": 1, "disagree": 0}}, "RPBE against r²SCAN": {"on_each_member's_sign": {"agree": 2, "disagree": 0}, "on_each_pair's_order": {"agree": 1, "disagree": 0}, "mean_difference": -0.075, "mean_absolute_difference_as_percent_of_the_mean_size": 2.6, "mean_absolute_difference_in_changes_between_members_as_percent_of_their_mean_size": 11.5}, "PBEsol against r²SCAN": {"on_each_member's_sign": {"agree": 2, "disagree": 0}, "on_each_pair's_order": {"agree": 1, "disagree": 0}, "mean_difference": 0.045, "mean_absolute_difference_as_percent_of_the_mean_size": 1.6, "mean_absolute_difference_in_changes_between_members_as_percent_of_their_mean_size": 3.8}}}, {"quantity": "C 1s binding energy from the Fermi level, in eV", "methods_and_checks": ["Plane-wave PAW DFT in VASP 6.6.1, as the difference of total energies with and without a core hole, corrected on a surface for the hole's periodic images. Each functional takes the same structure, which r²SCAN+rVV10 in our DFT code relaxed, mostly from a learned potential's proposal. Each element's binding energies are tied to one measured line, so the functionals' agreement on their size shows little, and it's their changes between members that test them. The runs have a frozen core, and on our test molecules r²SCAN's 2p shifts of Al, Si, P and S were on average 6 to 7% larger than all-electron PySCF's, by up to 0.6 eV, and some metals' were off by as large a share or more. A small shift whose initial- and final-state parts nearly cancel can be off by a larger one. A member with unlike atoms of an element gives the sort that its note names. Unless the quantity names an element, that atom can be of another element from one member to the next, as the one that binds comes first. Outside metals each face has its own zero, its vacuum level, so a change of binding energy between faces includes that of their potentials, and spectra wouldn't show it as it stands. Members can differ in their site and coverage, and their own records have the known errors."], "members": [{"member": "GaMe3", "note": "1s of C in GaMe3, bonded to 3 H and Ga, and to Ti of the surface; its own record has a doubt; its sort is unchecked against measurements. With a hole in every cell the work function is under 2 eV, so the species probably draws too many electrons.", "r²SCAN": 284.61, "RPBE": 284.55, "PBEsol": 284.54}, {"member": "GaEt3", "note": "1s of C in GaEt3, bonded to 2 H, C and Ga, and to Ti of the surface; its own record has a doubt; its sort is unchecked against measurements. With a hole in every cell the work function is under 2 eV, so the species probably draws too many electrons.", "r²SCAN": 284.68, "RPBE": 284.64, "PBEsol": 284.65}], "agreement": {"margin": 0.1, "all methods": {"on_each_member's_sign": {"agree": 2, "disagree": 0}, "on_each_pair's_order": {"agree": 0, "disagree": 0, "too_close_to_tell": 1}}, "RPBE against r²SCAN": {"on_each_member's_sign": {"agree": 2, "disagree": 0}, "on_each_pair's_order": {"agree": 0, "disagree": 0, "too_close_to_tell": 1}, "mean_difference": -0.05, "mean_absolute_difference_as_percent_of_the_mean_size": 0.0, "mean_absolute_difference_in_changes_between_members_as_percent_of_their_mean_size": null}, "PBEsol against r²SCAN": {"on_each_member's_sign": {"agree": 2, "disagree": 0}, "on_each_pair's_order": {"agree": 0, "disagree": 0, "too_close_to_tell": 1}, "mean_difference": -0.05, "mean_absolute_difference_as_percent_of_the_mean_size": 0.0, "mean_absolute_difference_in_changes_between_members_as_percent_of_their_mean_size": null}}}]}